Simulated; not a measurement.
{"formula": "SrIrSb2", "space_group": "Immm", "property": "relaxed structure and formation energy", "method": {"name": "r²SCAN+rVV10", "program": "our DFT code"}, "notes": ["A learned potential took the relaxation's first steps, and DFT finished it. No distortion of lower symmetry was looked for, except any that an order of spins or orbitals brings, so the crystal may be unstable against one.", "The values with spin–orbit coupling rest on a further run, with no atom moved. All the others leave it out. In our tests on six compounds, our DFT code and VASP differed by 0.01 eV per atom on average in the coupling's effect on the formation energy.", "The hull is built from a list of measured and predicted phases of these elements, in the same method. Most of those were relaxed by a learned potential and then loosely by DFT, which in a few left the potential's cell as it was.", "In our tests the cohesive energies of 22 transition metals missed by 0.4 eV per atom on average, and a compound carries its elements' errors in proportion.", "The states at the Fermi level are averaged over about 0.1 eV.", "A label such as Sr1 counts that element's sites, in the structure's order.", "The formation energy is relative to fcc Sr (ferromagnetic in r²SCAN+rVV10, unlike the real metal; the moments lower that metal by about 8 meV per Sr atom), fcc Ir and rhombohedral Sb.", "Our list of phases has no other structure of this formula, so none was compared."], "values": {"formation_energy_eV_per_atom": -0.705, "energy_above_hull_meV_per_atom": 53, "cohesive_energy_eV_per_atom": 4.49, "band_gap_eV": 0.0, "states_at_fermi_level_per_eV_per_atom": 0.35, "unenhanced_sommerfeld_coefficient_mJ_per_K2_per_mol_of_atoms": 0.82, "density_g_per_cm3": 8.81, "volume_Å3_per_atom": 24.67, "magnetic_order": "none", "formation_energy_with_spin_orbit_eV_per_atom": -0.695, "band_gap_with_spin_orbit_eV": 0.0, "states_at_fermi_level_with_spin_orbit_per_eV_per_atom": 0.35, "dimensions_of_bonding": 3, "is_polar": false, "nearest_neighbours_Å": {"Ir–Sb": 2.64, "Sr–Sb": 3.18}, "neighbours": {"Sr1": "10 Sb (4 at 3.61, 4 at 3.66 and 2 at 3.68 Å) and 4 Ir at 3.61 Å", "Sr2": "8 Sb (2 at 3.18, 2 at 3.21 and 4 at 3.28 Å) and 6 Ir (2 at 3.43 and 4 at 3.48 Å) [1 more Sb at 3.82 Å]", "Ir": "5 Sb at 2.64 to 2.71 Å and 5 Sr (1 at 3.43, 2 at 3.48 and 2 at 3.61 Å)", "Sb1": "2 Ir at 2.66 Å, 1 Sb at 2.85 Å and 4 Sr at 3.66 Å [4 more Sb at 3.54 Å]", "Sb2": "2 Ir at 2.71 Å, 1 Sb at 2.87 Å and 6 Sr (2 at 3.21 and 4 at 3.61 Å)", "Sb3": "3 Ir (2 at 2.64 and 1 at 2.70 Å), 3 Sb (1 at 3.04 and 2 at 3.36 Å) and 4 Sr (1 at 3.18, 2 at 3.28 and 1 at 3.68 Å) [2 more Sb at 3.54 Å]"}, "lowest_mixture_of_other_formulas": [{"formula": "IrSb2", "space_group": "P2_1/c", "share_of_atoms": 0.45, "formation_energy_eV_per_atom": -0.43, "structure_is_from": "the Materials Project"}, {"formula": "Sr5Sb4", "space_group": "Cmce", "share_of_atoms": 0.45, "formation_energy_eV_per_atom": -1.254, "structure_is_by_analogy": true}, {"formula": "Ir", "share_of_atoms": 0.1}], "energy_above_that_mixture_meV_per_atom": 53}, "structure": {"cell": {"a": 4.742, "b": 9.405, "c": 17.706}, "sites": [["Sr", "4g", 0, 0.2455, 0], ["Sr", "4i", 0, 0, 0.2037], ["Ir", "8l", 0, 0.2464, 0.3463], ["Sb", "4i", 0, 0, 0.4196], ["Sb", "4j", 0.5, 0, 0.0811], ["Sb", "8l", 0, 0.3382, 0.2018]], "relaxed_in": "r²SCAN+rVV10", "before_relaxation": {"source": "a calculated one from the Alexandria database", "space_group": "Immm", "cell": {"a": 4.802, "b": 9.517, "c": 17.814}, "sites": [["Sr", "4g", 0, 0.2434, 0], ["Sr", "4i", 0, 0, 0.2046], ["Ir", "8l", 0, 0.247, 0.3468], ["Sb", "4i", 0, 0, 0.4187], ["Sb", "4j", 0.5, 0, 0.0817], ["Sb", "8l", 0, 0.3373, 0.2008]]}}, "notes_on_the_results": {"notes": ["The relaxed crystal is itself among the listed phases, one from Alexandria.", "No lower state came from starting with parallel or opposed spins."], "on_the_method": {"known_error": "On compounds with a large volume per atom in our tests, it missed measured formation enthalpies by 0.06 eV per atom and volumes by 1.7% on average. Its competing phases and elements may have used any of our builds. Put on one zero, their energies agreed within 0.13 meV per atom in nine of ten, but about one magnetic run in fifty ended in another state."}}, "run_times": {"relaxation_and_ground_state": ["The learned potential PET-MAD, first guess at the structure, which DFT may not use (16 atoms): 14 s on 4 vCPUs (AMD EPYC).", "Our DFT code, r²SCAN+rVV10 single point, 3 runs (16 atoms): from 21 s (80 k-points, light settings) to 31 s (24 k-points, spin-polarised) on 4 vCPUs (Intel Xeon), summing to 76 s.", "Our DFT code, r²SCAN+rVV10 single point, 8 runs: from 14 s (16 atoms, 80 k-points, spin-polarised, light settings) to 39 s (32 atoms, 48 k-points, spin-polarised, light settings) on 16 vCPUs (Intel Xeon), summing to 3.4 min.", "Our DFT code, r²SCAN+rVV10 relaxation (16 atoms, 120 k-points, 6 steps): 16 s on 16 vCPUs (Intel Xeon).", "Our DFT code, r²SCAN+rVV10 single point with band energies (16 atoms, 135 k-points, bands at 100 k-points): 33 s on 16 vCPUs (Intel Xeon).", "Our DFT code, r²SCAN+rVV10 single point with density of states (16 atoms, 48 k-points, 384-point k-mesh for the density of states): 25 s on 16 vCPUs (Intel Xeon).", "Our DFT code, r²SCAN+rVV10+SOC single point with density of states (16 atoms, 48 k-points, 384-point k-mesh for the density of states): 64 s on 16 vCPUs (Intel Xeon).", "Together these used 96 vCPU-minutes."]}}